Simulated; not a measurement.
{"formula": "Nb5W4Mn", "space_group": "P4/mmm", "property": "electric field gradients and quadrupole couplings", "method": {"name": "r²SCAN", "program": "dft", "known_error": "In our tests on 74 crystals, none a known magnet or with a U, 83 quadrupole couplings lay typically 10% from the measured ones, but small ones can be far off, and in four salts with nearly degenerate d orbitals Fe's Mössbauer splittings were mostly 1.6 to 3 times too large."}, "notes": ["Spin–orbit coupling is left out, which can move the gradients at and beside W. In our tests it moved some heavy elements' by next to nothing, and Bi's in Bi₂Se₃ by over half.", "The gradients are those of the magnetic state, whose order, uneven filling of the orbitals or slight distortion can give a site a gradient or an asymmetry that the structure's symmetry forbids. An NQR line leaves out the hyperfine field of that order, which would split it.", "The remaining notes are on the crystal's structure and ground state.", "r²SCAN can give a metal moments that are too large, or that the real one lacks, and can choose the wrong order."], "caution": "Some of these results are doubtful; see the notes after them.", "values": {"sites": null}, "structure": {"cell": {"a": 3.216, "c": 16.013}, "sites": [["Nb", "1a", 0, 0, 0], ["Nb", "2g", 0, 0, 0.2026], ["Nb", "2g", 0, 0, 0.4031], ["W", "2h", 0.5, 0.5, 0.101], ["W", "2h", 0.5, 0.5, 0.3038], ["Mn", "1d", 0.5, 0.5, 0.5]], "relaxed_in": "r²SCAN", "starting_structure": "a guess, made by putting other elements into a known structure and scaling its cell"}, "ground_state": {"method": "r²SCAN", "program": "dft", "energy_above_hull_meV_per_atom": 50, "magnetic_order": "ferrimagnetic"}, "notes_on_the_results": {"notes": ["The gradients are for atoms at rest. Vzz is the tensor's principal value of largest size, in 10²¹ V/m², and η its asymmetry. C_Q is the size of eQVzz/h, for ⁹³Nb, which has spin 9/2 and Q = −320 mb (Stone, IAEA, INDC(NDS)-0833, 2021). A site's number counts its element's sites in the structure's order. None is given as a value, since a gradient at Nb didn't settle.", "The gradient at Nb1 didn't settle, since its Vzz of about +0.28 changes by 0.14 on a coarser mesh of k-points.", "The gradient at Nb2 didn't settle, since its Vzz of about −0.40 changes by 0.12 on a coarser mesh of k-points.", "At Nb3, Vzz = +0.79 along c and η = 0, so ⁹³Nb has C_Q = 6.14 MHz and its highest NQR line at 1.02 MHz. A coarser mesh of k-points changes it by 14%.", "By Löwdin's projections, Nb3's d orbitals hold 4.37 electrons, and dxy + dx²−y² − (dxz + dyz)/2 − dz² is 0.00, with z along the axis of Vzz. These counts move charge from anions to cations, so they compare only between sites with like neighbours, and to about 0.03 electron. A positive imbalance makes Vzz more positive, but uneven p orbitals, which aren't counted, often outweigh it.", "Vzz at other sites: W1 +0.74, W2 +4.00, Mn −2.16.", "At another element's site that isn't called unsure, a coarser mesh of k-points may change the gradient by up to a quarter, or by 0.04 × 10²¹ V/m² where it is small."]}, "run_times": {"this_property": ["r²SCAN single point with electric field gradients, 6 runs (10 atoms, spin-polarised): from 52 s (1,176 k-points) to 3.2 min (2,400 k-points) on 16 vCPUs (AMD EPYC), summing to 11 min.", "r²SCAN single point, 2 runs (10 atoms, 512 k-points, spin-polarised): 1.7 to 3.3 min each on 4 vCPUs (AMD EPYC).", "Together these used 3.3 vCPU-hours."]}}